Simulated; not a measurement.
{"formula": "Ti10GaSb6", "space_group": "P-31m", "property": "optical response and colour of a metal", "method": {"name": "r²SCAN", "program": "dft", "known_error": "In our tests on 21 metals, its reflectance near 633 nm missed the measured one by 4 percentage points in the median, but by 19 to 28 in copper, TiN and AuAl₂, and in an earlier test by 38 in VN."}, "notes": ["The spectrum is that of independent particles, without local fields or spin–orbit coupling. The free electrons' damping isn't calculated, but taken as 0.1 eV. The transitions between bands are smeared by 0.1 eV, and their lifetimes, which would smooth peaks and dips, are left out.", "A reflectance is a flat surface's at normal incidence, and the colour is that of its mirror reflection in daylight. They and ε are means over polarisations. The film is free-standing and has that mean ε, and the sunlight is AM1.5G. The sphere is far smaller than the wavelength, and a value for a range is a mean over photon energy.", "The lowest plasmon is taken as the first energy at which ε₁ rises through zero with an ε₂ under 2, or under 5 if that zero is sharp. The strongest peak of energy loss can lie far higher. Over 8 eV ε₁ often grazes zero, so the plasmon can be many eV wide, and another zero could have counted. Its energy hasn't been tested against measurement."], "values": {"unscreened_plasma_energy_of_free_electrons_eV": 2.08, "least_unscreened_plasma_energy_over_polarisations_eV": 1.68, "polarisation_of_plasmon_and_onset": "along c", "lowest_plasmon_eV": 17.77, "interband_onset_eV": null, "reflectance_percent": {"450 nm": 40, "550 nm": 49, "633 nm": 50, "650 nm": 51}, "permittivity_at_633_nm": {"ε1": 0.16, "ε2": 17}, "interband_ε2": {"0.5 eV": 64, "0.75 eV": 49, "1 eV": 38, "1.25 eV": 29, "1.5 eV": 22, "2 eV": 16, "3 eV": 11, "5 eV": 12}, "colour_CIELAB": {"L*": 75, "a*": 0, "b*": 9, "C*": 9}, "sunlight_absorbed_by_an_opaque_piece_percent": 46, "daylight_through_a_10_nm_film_percent": 30, "width_of_hyperbolic_range_eV": 0.0, "absorption_of_a_small_sphere_in_water_um2_per_um3": {"400 to 700 nm": 17, "700 to 1350 nm": 5.6}, "mean_interband_ε2_from_800_to_2500_nm": 39}, "structure": {"cell": {"a": 8.091, "c": 5.5}, "sites": [["Ti", "2c", "1/3", "2/3", 0], ["Ti", "2d", "1/3", "2/3", 0.5], ["Ti", "6k", 0.2615, 0, 0.2634], ["Ga", "1a", 0, 0, 0], ["Sb", "6k", 0.3855, 0, 0.7521]], "relaxed_in": "r²SCAN", "starting_structure": "a calculated one from the Alexandria database"}, "ground_state": {"method": "r²SCAN", "program": "dft", "energy_above_hull_meV_per_atom": 6, "magnetic_order": "none"}, "notes_on_the_results": {"notes": ["The free electrons' plasma energy is 2.08 eV (1.7 across c and 2.7 along c). The plasmon is given for light polarised along c, where the crystal conducts best. That polarisation's ε₁ first rises through zero at 0.73 eV, but with an ε₂ of 50 that is too damped to count as a plasmon. The lowest zero that is sharp, or has little loss, is the plasmon at 17.77 eV.", "Up to 8 eV, the mean ε₂ of the transitions between bands has a local peak of 14 at 4.8 eV. For light polarised along c, the ε₂ of the transitions between bands is already over 1 at 0.3 eV, the lowest energy that is looked at, so no onset is given. A clear window, in which it stays under 1 just above the plasmon, is looked for only where the plasmon lies under 5 eV.", "At 633 nm, by axis, ε is −0.96 + 18i across c and 2.4 + 15i along c. Depending on the polarisation, it reflects 53% across c and 46% along c, a contrast of 7 points.", "The absorption of a small sphere of it in water has no strong, clear peak between 0.5 and 5 eV, but rises to 40 μm² per μm³ by 5 eV. The sphere's plasmon needs ε₁ near −3.5 and a small ε₂.", "From 1.77 eV to 2.49 eV, ε₁ is negative for one polarisation and positive for another, and that is the widest of several such stretches. But to count as hyperbolic it has to be larger in size than ε₂ in both, and no such range is 0.05 eV wide. Within that stretch it comes nearest at 2.28 eV, where ε is −1.3 + 14i across c and 2.0 + 15i along c."]}, "run_times": {"this_property": ["r²SCAN single point with independent-particle optics (17 atoms, 216 k-points, 253 bands, k·p interpolation between the k-points): 3.4 min on 4 vCPUs (AMD EPYC)."]}}